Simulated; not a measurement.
{"formula": "Ni3Pt4Al", "space_group": "I4/mmm", "property": "plasma frequency and Fermi velocity", "method": {"name": "r²SCAN", "program": "The DFT code and BoltzTraP2 26.3.1", "known_error": "In our tests on 28 metals, its plasma frequencies missed the measured ones by 13% in the median and were mostly too high, most of all in the magnets Fe and FeSn, at 1.7 and 2.6 times the measured."}, "notes": ["BoltzTraP2 interpolated the bands from 1183 irreducible k-points. The sums over the Fermi surface are at 300 K, without spin–orbit coupling. The plasma frequency is Drude's, unscreened. All electrons are taken to have one mean free path λ, which isn't calculated. Correlations that make electrons heavier are left out.", "These are the figures of the magnetic order that is given, and can change much with that order.", "The remaining notes are on the crystal's structure and ground state.", "r²SCAN can give a metal moments that are too large, or that the real one lacks, and can choose the wrong order."], "structure": {"cell": {"a": 3.871, "c": 14.253}, "sites": [["Ni", "2a", 0, 0, 0], ["Ni", "4e", 0, 0, 0.2487], ["Pt", "8g", 0, 0.5, 0.1251], ["Al", "2b", 0, 0, 0.5]], "relaxed_in": "r²SCAN", "starting_structure": "a calculated one from the Alexandria database"}, "values": {"plasma_frequency_eV": 4.59, "rms_fermi_velocity_1e5_m_per_s": 3.74, "resistivity_times_mean_free_path_1e-16_ohm_m2": 10.7, "lowest_plasma_frequency_eV": 3.99, "highest_plasma_frequency_eV": 4.87, "resistivity_times_mean_free_path_along_best_axis_1e-16_ohm_m2": 9.33, "resistivity_times_mean_free_path_along_worst_axis_1e-16_ohm_m2": 14.8, "spin_polarisation_of_current_percent": 33}, "ground_state": {"method": "r²SCAN", "program": "dft", "energy_above_hull_meV_per_atom": 6, "magnetic_order": "ferromagnetic"}, "notes_on_the_results": {"notes": ["The plasma frequency is 4.87 eV in the ab plane and 3.99 along c, with a root mean square of 4.59.", "The resistivity times λ is 9.33 × 10⁻¹⁶ Ω m² in the ab plane and 14.8 along c, with a harmonic mean of 10.7.", "The mean plasma frequency is 3.75 eV for the majority spin and 2.65 eV for the minority spin, which add in squares. In these sums the two spins have 0.18 and 0.59 states per eV and atom, with root-mean-square velocities of 6.38 and 2.46 × 10⁵ m/s. With one relaxation time, the current's spin polarisation is 33%, in favour of the majority spin."]}, "run_times": {"this_property": ["r²SCAN single point with band energies, 9 runs (8 atoms, 800 k-points, spin-polarised): from 14 s (bands at 87 k-points) to 23 s (bands at 320 k-points) on 16 vCPUs (AMD EPYC), summing to 2.9 min.", "BoltzTraP2, band interpolation and Boltzmann transport, 4 runs (8 atoms): from 23 s (17 bands, 87 irreducible k-points) to 44 s (17 bands, 1,183 irreducible k-points) on 4 vCPUs (AMD EPYC), summing to 2.1 min.", "Together these used 54 vCPU-minutes."]}}